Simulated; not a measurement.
{"formula": "RbRh(SO4)2", "space_group": "C2/m", "property": "spin–orbit splittings at the band edges", "method": {"name": "r²SCAN with spin–orbit coupling", "program": "dft", "known_error": "In our tests on 11 semiconductors with no atom heavier than tellurium, r²SCAN's split-off energies were typically 5% under the measured ones (in Carrier and Wei, arXiv:cond-mat/0403409), while its gaps are usually too narrow, and its spin splittings have had only one test against measurement (Sakano et al., arXiv:1205.3005)."}, "notes": ["The bands, and so the gap, were made self-consistent with spin–orbit coupling, with no atom moved.", "The crystal has an inversion, which with time reversal keeps every level twofold, so no band's spins are split.", "Coordinates of k are in the reciprocal axes of the conventional cell.", "The remaining notes are on the crystal's structure and ground state.", "In our tests on compounds of Rh, Ir, Pd, Pt or Au with oxygen or a halogen, the gap in r²SCAN was typically 30 to 50% narrower than HSE06's, which may itself be too wide."], "structure": {"cell": {"a": 8.006, "b": 5.196, "c": 8.221, "beta": 97.31}, "sites": [["Rb", "2a", 0, 0, 0], ["Rh", "2c", 0, 0, 0.5], ["S", "4i", 0.381, 0, 0.6872], ["O", "4i", 0.2543, 0, 0.5397], ["O", "4i", 0.3165, 0, 0.8438], ["O", "8j", 0.0086, 0.2668, 0.3198]], "relaxed_in": "r²SCAN", "starting_structure": "a calculated one, made by putting other elements into a structure from the Materials Project or the Crystallography Open Database and relaxing it with the learned potential PET-OMat"}, "values": {"r²SCAN_gap_without_the_coupling_eV": 1.83, "r²SCAN_gap_with_the_coupling_eV": 1.83, "valence_top_at": "near k = (0.4, 0.5, −0.51)", "conduction_bottom_at": "zone-boundary point k = (0.5, 0.5, 0)", "valence_spin_splitting_meV": 0, "valence_spin_splitting_coefficient_α_eV_Å": 0, "conduction_spin_splitting_meV": 0, "conduction_spin_splitting_coefficient_α_eV_Å": 0}, "ground_state": {"method": "r²SCAN", "program": "dft", "energy_above_hull_meV_per_atom": 0, "magnetic_order": "none"}, "notes_on_the_results": {"notes": ["Without the coupling, neither edge is a threefold level that lies clear of the other bands, so no split-off energy is given."]}, "run_times": {"this_property": ["r²SCAN+SOC single point with band energies (12 atoms, 64 k-points, with a search for the band edges over many further k-points): 19 s on 16 vCPUs (Intel Xeon)."]}}